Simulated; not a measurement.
{"step": "Rh(CH2CHCH2)3* → Rh(CH2CHCH2)2* + CH2CHCH2*", "covered_by": "NH*, 9 in the cell, or 5.7 a nm²", "face": "Rh(111)", "about": "Part of a network of reactions for the thermal atomic layer deposition of Rh on itself. The slab was cut from the crystal at rev-vdW-DF2's lattice (a = 3.811 Å), and is 6.6 Å thick, with its lowest 50% of atoms held. In rev-vdW-DF2's tests of this slab with Cl, CO and an adatom, a finer k-mesh than the energies' moved an energy of adsorption by up to 0.01 eV (0.6%), a wider cell (where the site was the same) by 0.04 eV (2.1%), and more held layers by 0.06 eV (3.0%), where the percentages are of those energies' mean size. The clean slab has no moment in rev-vdW-DF2, but r²SCAN+rVV10 has a magnetic state that is 3 meV an atom lower, which isn't used.", "method": "Plane-wave PAW DFT in our DFT code. rev-vdW-DF2 made the structures and vibrations, from starts that learned potentials proposed, and r²SCAN+rVV10, optB88-vdW and RPBE are single points on those structures. optB88-vdW is close kin to rev-vdW-DF2, so their agreement shows little. RPBE has no dispersion, so it binds large fragments too weakly, to the slab and to each other. A star marks what is adsorbed. Energies are electronic, with no zero-point energy unless they say so. PET-MAD ran with D3 dispersion. The slab is Rh100, with its lowest 50 atoms held, in a cell of 1.57 nm² by 27.5 Å, with a dipole correction. Its k-mesh is 2×2 shifted for structures and 3×3 for energies, which are extrapolated from a Gaussian smearing of 0.2 eV. Each energy had a search for lower electronic states. rev-vdW-DF2's also tested for a magnet, and the other methods have spin only where it found one. In a bond or a structure the slab's atoms are marked (s) and the layer's (l), and z is from the slab's highest atom under the layer alone. Atoms count as bonded within 1.22 times the sum of their covalent radii plus 0.1 Å, and hollows of different stacking aren't told apart. Wavenumbers are with the slab held still, so by the reduced mass the stretch of a bond to one of its atoms is too low, by up to about half where that atom is much the lighter. The layer is held still too, so the stretch of a heavy atom's bond to one of its light atoms can be several times too low. The layer's copies are spectators, and whatever the equation names is added to them. Every structure has that same count, which stay whole on the slab but are arranged anew, and its energy is taken against the layer alone, as its own search arranged it, which needn't be the lowest way. What is added can squeeze the spectators into the rest of a small cell, which can cost more than on a wide face at this coverage. Only a metal atom that is added, bare or in a complex, may bond to spectators, and not if one of its ligands is their like. Any other bond to one counts as another species, and so as another step. Whether such a layer would form, or last at a process's temperature, isn't tested here. Each reactant and product is at its lowest found, in a cell of its own with the whole layer. But Rh(CH2CHCH2)3* was sought by landing the free molecule, so a lower form may lie behind a barrier. A path may pass through such a form, and the values still count from the given one.", "the_layer_alone_in_rev-vdW-DF2": {"copies_by_their_bonds": {"N to 3 Rh": 9}}, "search": "The learned potential PET-MAD began 32 scans, tried tops in 64 further arrangements of the spectators, and refined the lowest. A further search put DFT's top on the clean face among the spectators. DFT tried only the lowest few paths, and a lower one may exist. Moves between sites, of the spectators too, are taken to be faster than the step.", "known_errors": ["Against 15 barriers of small molecules on Ru, Rh, Ir and NiAl, derived from measurements (three are those of functionals that match molecular beams, one of them RPBE), the mean absolute error was 0.41 eV (46% of the mean size) in rev-vdW-DF2, 0.50 (55%) in r²SCAN+rVV10, 0.35 (39%) in optB88-vdW and 0.16 (18%) in RPBE. On average rev-vdW-DF2 put the 7 from the gas 0.56 eV (77%) too low, the 5 splittings on the surface 0.29 eV (31%) too low and the 3 recombinations 0.28 eV (22%) too high. In rev-vdW-DF2, 29 differences between them of over 0.2 eV (0.87 on average) were 58% off, and 86% had the right sign. So rev-vdW-DF2 missed our pass mark (0.2 eV and 25%, with differences under 50% off and 85% right in sign). RPBE met it. Trends between faces are barely tested. No measured case had a halogen, a precursor or a large ligand, or was on Mo or a silicide.", "In all 26 whole reactions that were checked against tabulated enthalpies (of metal halides, carbonyls and RuO₄), all four methods put the way from the gaseous precursor to the film too far uphill, by a mean 1.6 to 1.9 eV a molecule (47% to 57% of the mean size). Their spread doesn't show this error, and how it's shared among the steps is unknown.", "That check is of clean faces. Among spectators only two values were checked, water's binding among O on Ru and CO's barrier to burning among O on Rh (with 0.44 of a layer, against the measured 0.5), and the mean absolute error was 0.18 eV (20% of the mean size) in rev-vdW-DF2, 0.33 (37%) in r²SCAN+rVV10, 0.18 (21%) in optB88-vdW and 0.27 (30%) in RPBE. These are too few for a pass.", "A lower arrangement may exist. A fragment that is no step's reactant has seldom had such a start.", "Of 161 random states and tops on covered faces, a search twice as long from another seed found one lower by over 0.1 eV for 29 (18%), by 1.12 eV at most, and only a higher one for 25. It found one for 1 of the 2 that had none.", "In 14 random cases with no spin in the narrower cells, VASP's r²SCAN+rVV10 gave the saddles' heights over their two ends within 0.008 eV of this program's on average (1.0% of their mean size), and 0.04 eV at worst."], "outcome": "On the lowest proposed path DFT found no saddle, and its products relaxed straight back to the reactants. The path may rise further, so the barrier is a lower bound for it. The top is no stationary point: DFT relaxed it with its reacting coordinates held where PET-MAD's path was highest, and with springs on any other bond within the adsorbate that was about to part.", "top_above_the_reactants_eV": {"covered": {"r²SCAN+rVV10": 0.68, "optB88-vdW": 0.9, "RPBE": 1.61}, "clean": {"rev-vdW-DF2": 0.0, "r²SCAN+rVV10": -0.05, "optB88-vdW": 0.02, "RPBE": -0.05}}, "top_above_the_free_molecule_eV": {"covered": {"r²SCAN+rVV10": -0.21, "optB88-vdW": -0.01, "RPBE": 1.84, "signs": "differ"}, "clean": {"rev-vdW-DF2": -2.86, "r²SCAN+rVV10": -3.44, "optB88-vdW": -2.82, "RPBE": -0.27}}, "rates": {"about": "By transition-state theory, at kT/h over the highest in free energy of the top and the two sides, with no tunnelling, diffusion or count of equivalent paths. Where two fragments meet, a constant is per site, and is to be multiplied by both coverages. The adsorbate's atoms vibrate harmonically on a rigid slab, with imaginary modes and those under 50 cm⁻¹ raised to that, which understates the entropy of what is loosely bound. They leave out the layer's own vibrations and the entropy of its arrangements. The products apart have no energy here, so no rise to them is counted.", "°C": [200, 300, 400], "forward": {"rev-vdW-DF2_zero_point_change_to_the_top_eV": -0.13, "rev-vdW-DF2_prefactor_over_the_top_at_300_°C_per_s": "3.1e+12", "log10_rate_constant_per_s": {"rev-vdW-DF2": [4.9, 6.3, 7.3], "r²SCAN+rVV10": [6.5, 7.6, 8.4], "optB88-vdW": [4.2, 5.7, 6.8], "RPBE": [-3.4, -0.6, 1.4], "range": [9.9, 8.2, 7.0], "range_without_RPBE": [2.3, 1.9, 1.6]}}, "from_the_gas": {"about": "Of an ideal gas that is trapped at every collision, and then either leaves or takes this step, on 15 sites a nm². It assumes a free way to where the path begins, which may be a ready hole in the layer, so the real chance may be orders of magnitude lower.", "collisions_per_site_and_s_at_10_Pa": [5400.0, 4900.0, 4500.0], "log10_chance_per_collision_if_the_way_in_is_free": {"rev-vdW-DF2": [-5.5, -5.2, -5.0], "r²SCAN+rVV10": [-2.1, -2.5, -2.7], "optB88-vdW": [-4.3, -4.3, -4.2], "RPBE": [-24.0, -20.6, -18.1], "range": [21.9, 18.1, 15.4], "range_without_RPBE": [3.4, 2.7, 2.3]}}}, "in_rev-vdW-DF2": {"apart": {"Rh(CH2CHCH2)3*": "it lies clear of the slab"}, "along_the_path": {"before": {"eV_against_the_top_on_the_structures_mesh": -0.31, "parting_Rh1–C5_Å": 2.19, "bonded": "C to 1 Rh (×2)"}, "top": {"eV_against_the_top_on_the_structures_mesh": 0.0, "parting_Rh1–C5_Å": 2.46, "bonded": "C to 1 Rh (×3)"}}, "at_the_top": {"bonds_to_the_slab_Å": {"C2–Rh(s)": [2.2], "C5–Rh(s)": [2.38], "C7–Rh(s)": [2.12]}, "own_bonds_Å": {"Rh1–C2": 2.51, "Rh1–C5": 2.46, "C2–C5": 1.43, "C5–C7": 1.46, "Rh1–C10": 2.23, "Rh1–C13": 2.12, "C10–C13": 1.42, "Rh1–C15": 2.22, "C13–C15": 1.42, "Rh1–C18": 2.2, "Rh1–C21": 2.13, "C18–C21": 1.42, "Rh1–C23": 2.13, "C21–C23": 1.43}, "bader_charge_e": -0.16, "bader_charges_e": {"Rh1": 0.45, "C2": -0.17, "C5": -0.14, "C7": -0.08, "C10": -0.12, "C13": -0.1, "C15": -0.11, "C18": -0.12, "C21": -0.07, "C23": -0.08}, "work_function_eV": {"the_layer_alone": 3.68, "with_it": 3.52}, "wavenumbers_cm-1": "30i 23 35 45 64 86 93 128 144 158 183 203 288 291 307 341 343 367 378 393 401 493 511 535 678 684 690 700 730 754 762 836 848 861 873 890 895 900 904 935 941 944 956 987 1004 1145 1168 1170 1180 1195 1205 1332 1369 1371 1403 1422 1442 1453 1464 1469 2864 2898 2974 2987 3006 3014 3016 3019 3042 3055 3077 3092 3097 3101 3108", "to_the_nearest_spectators_Å": ["H8–N(l) 2.59", "H6–N(l) 2.59", "H11–H(l) 2.65"], "structure_Å": "Rh1 0.00 0.00 4.22; C2 -0.04 1.43 2.15; H3 0.13 2.47 2.43; H4 -1.06 1.05 2.28; C5 1.09 0.56 2.08; H6 0.93 -0.53 1.98; C7 2.47 1.03 2.01; H8 2.62 2.04 2.42; H9 3.22 0.33 2.40; C10 -2.02 -0.91 3.94; H11 -2.74 -0.38 3.32; H12 -2.37 -1.18 4.94; C13 -0.99 -1.64 3.30; H14 -0.94 -1.64 2.20; C15 0.07 -2.21 4.05; H16 -0.09 -2.59 5.06; H17 0.90 -2.67 3.51; C18 1.54 1.17 5.25; H19 1.94 2.06 4.76; H20 2.29 0.42 5.53; C21 0.31 1.22 5.93; H22 -0.29 2.14 5.95; C23 -0.24 -0.03 6.34; H24 0.43 -0.80 6.73; H25 -1.26 -0.06 6.73; Rh(s) 0.15 1.15 -0.02; Rh(s) 2.82 1.14 -0.08; N(l) 2.75 4.27 1.10; N(l) 2.84 -2.05 1.13; H(l) -3.86 1.73 2.16"}}, "notes": ["Rh(CH2CHCH2)3* is bound differently on the clean face (Rh to 3 Rh; C to 1 Rh (×3); C to 2 Rh; H to 1 Rh), so the two faces' values are of unlike states.", "The two faces' tops are bound in unlike ways, so their difference includes a change of path.", "Where a top lies below the reactants or the products, the barrier is only the rise to the higher of those.", "In RPBE the reactant lies above the free molecule at this structure, so barriers and rates from that state mean little there."], "doubts": ["The barrier to getting through the layer from the gas has no estimate here, and may be what limits this step.", "Some of these results are doubtful; see the notes after them."], "notes_on_the_results": {"doubts": ["On PET-MAD 8 of 64 starts of Rh(CH2CHCH2)3* on the clean face broke up, so it may split as it lands. Its state is only the lowest that stayed whole."]}, "run_times": ["a search for a fragment's layers with the learned potential PET-MAD (162 atoms): 2,649 s on 16 vCPUs (AMD EPYC).", "anneals by molecular dynamics, and relaxations with a learned potential, and not DFT (118 atoms): 111 s on one shared H100.", "relaxations with a learned potential, and not DFT (118 atoms): 1 s on one shared H100.", "rev-vdW-DF2 relaxation of a slab in our DFT code, 4 runs (118 atoms): 83 to 121 s each on 16 vCPUs (AMD EPYC).", "rev-vdW-DF2 single point on a slab in our DFT code, with a search for lower electronic states, 4 runs (118 to 143 atoms): 78 to 1,569 s each on 16 vCPUs (AMD EPYC, Intel Xeon).", "a search for a fragment's poses with the learned potential PET-MAD (125 atoms): 641 s on 16 vCPUs (AMD EPYC).", "a search for a step's saddles with the learned potential PET-MAD, 3 runs (125 to 143 atoms): 1,727 to 3,179 s each on 16 vCPUs (AMD EPYC, Intel Xeon).", "a search for a fragment's poses among spectators with the learned potential PET-MAD (143 atoms): 372 s on 16 vCPUs (AMD EPYC).", "rev-vdW-DF2 search for a saddle and its ends in our DFT code, with the learned potential PET-MAD choosing the steps (143 atoms): 5,698 s on 16 vCPUs (AMD EPYC).", "r²SCAN+rVV10 single point on a slab in our DFT code, with a search for lower electronic states, 2 runs (118 to 143 atoms): 411 to 416 s each on 16 vCPUs (AMD EPYC).", "optB88-vdW single point on a slab in our DFT code, with a search for lower electronic states, 2 runs (118 to 143 atoms): 148 to 173 s each on 16 vCPUs (AMD EPYC).", "RPBE single point on a slab in our DFT code, with a search for lower electronic states, 2 runs (118 to 143 atoms): 116 to 141 s each on 16 vCPUs (AMD EPYC, Intel Xeon).", "rev-vdW-DF2 force constants of an adsorbate by finite differences in our DFT code, 5 runs (143 atoms): 1,172 to 3,682 s each on 16 vCPUs (AMD EPYC, Intel Xeon)."]}